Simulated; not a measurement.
{"formula": "Sc2PdB6", "space_group": "Pbam", "property": "electric field gradients and quadrupole couplings", "method": {"name": "r²SCAN", "program": "our DFT code", "known_error": "In our tests on 74 crystals, 83 quadrupole couplings of various elements lay typically 10% from the measured ones, and within 25% four times in five, though small ones can be far off."}, "notes": ["The gradients are for atoms at rest. Vzz is the tensor's principal value of largest size. A coupling is the size of eQVzz/h, for the isotope's tabulated quadrupole moment Q (Stone, IAEA, INDC(NDS)-0833, 2021). A site's number counts its element's sites in the structure's order.", "The gradient at Pd is what is left of large parts that cancel. In our repeats of gradients over 0.3 × 10²¹ V/m² that passed our other checks, our DFT code's and VASP's sizes differed by over a quarter at 3 of 36 sites of Pd and 12 of 55 of Pt."], "caution": "Some of these results are doubtful; see the notes after them.", "structure": {"cell": {"a": 8.939, "b": 11.227, "c": 3.503}, "sites": [["Sc", "4g", 0.0545, 0.1272, 0], ["Sc", "4g", 0.177, 0.4148, 0], ["Pd", "4g", 0.1434, 0.6811, 0], ["B", "4h", 0.0185, 0.2877, 0.5], ["B", "4h", 0.0543, 0.5622, 0.5], ["B", "4h", 0.1009, 0.9734, 0.5], ["B", "4h", 0.1355, 0.8213, 0.5], ["B", "4h", 0.2004, 0.2417, 0.5], ["B", "4h", 0.2477, 0.0772, 0.5]], "relaxed_in": "r²SCAN", "starting_structure": "a calculated one from the Open Quantum Materials Database"}, "values": {"sites": {"Sc1": {"Vzz_1e21_V_per_m2": -0.63, "asymmetry": 0.38, "isotope": "45Sc", "quadrupole_coupling_size_MHz": 3.36, "highest_NQR_line_MHz": 0.709}, "Sc2": {"Vzz_1e21_V_per_m2": -0.69, "asymmetry": 0.24, "isotope": "45Sc", "quadrupole_coupling_size_MHz": 3.68, "highest_NQR_line_MHz": 0.784}, "Pd": {"Vzz_1e21_V_per_m2": 1.96, "asymmetry": 0.39, "isotope": "105Pd", "quadrupole_coupling_size_MHz": 31.4, "highest_NQR_line_MHz": 9.14}, "B1": {"Vzz_1e21_V_per_m2": 0.99, "asymmetry": 0.31, "Vzz_axis": "along c", "isotope": "11B", "quadrupole_coupling_size_MHz": 0.972, "highest_NQR_line_MHz": 0.494}, "B2": {"Vzz_1e21_V_per_m2": 1.36, "asymmetry": 0.37, "Vzz_axis": "along c", "isotope": "11B", "quadrupole_coupling_size_MHz": 1.33, "highest_NQR_line_MHz": 0.681}, "B3": {"Vzz_1e21_V_per_m2": -0.51, "asymmetry": 0.26, "Vzz_axis": "at 25° to its shortest bond (to B)", "isotope": "11B", "quadrupole_coupling_size_MHz": 0.505, "highest_NQR_line_MHz": 0.255}, "B4": {"Vzz_1e21_V_per_m2": 1.46, "asymmetry": 0.78, "Vzz_axis": "along c", "isotope": "11B", "quadrupole_coupling_size_MHz": 1.43, "highest_NQR_line_MHz": 0.783}, "B5": {"Vzz_1e21_V_per_m2": -1.22, "asymmetry": 0.88, "Vzz_axis": "towards a neighbouring B", "isotope": "11B", "quadrupole_coupling_size_MHz": 1.2, "highest_NQR_line_MHz": 0.673}, "B6": {"Vzz_1e21_V_per_m2": 1.1, "asymmetry": 0.92, "Vzz_axis": "along c", "isotope": "11B", "quadrupole_coupling_size_MHz": 1.08, "highest_NQR_line_MHz": 0.612}}}, "ground_state": {"method": "r²SCAN", "program": "our DFT code", "energy_above_hull_meV_per_atom": 18, "magnetic_order": "none"}, "notes_on_the_results": {"notes": ["By Löwdin's projections, B2's p orbital along the axis of Vzz holds 0.83 electrons, and the two across it 0.90 each on average; B4's p orbital along the axis of Vzz holds 0.82 electrons, and the two across it 0.90 each on average; B5's p orbital along the axis of Vzz holds 0.93 electrons, and the two across it 0.85 each on average. These counts move charge from anions to cations, so they compare only between sites with like neighbours, and to about 0.03 electron. In our tests an imbalance of under 0.2 electron followed the gradient poorly.", "At Sc1, Sc2 and Pd, a coarser mesh of k-points may change the gradient by up to a quarter, or by 0.04 × 10²¹ V/m² where it is small.", "Where the asymmetry is near 1, Vzz's sign and axis say little."]}, "run_times": {"this_property": ["Our DFT code, r²SCAN single point with electric field gradients, 2 runs (36 atoms): 12 s (162 k-points) and 22 s (320 k-points) on 16 vCPUs (AMD EPYC).", "Our DFT code, r²SCAN single point (36 atoms, 240 k-points): 30 s on 16 vCPUs (AMD EPYC).", "Together these used 17 vCPU-minutes."]}}